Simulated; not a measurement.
{"formula": "Ca3Ni6Sb4As2", "space_group": "Immm", "property": "relaxed structure and formation energy", "method": {"name": "r²SCAN", "program": "dft", "known_error": "On compounds other than oxides and halides in our tests, it missed measured formation enthalpies by 0.06 eV per atom and volumes by 1.6% on average. Its competing phases and elements may have used any of our builds. Put on one zero, their energies agreed within 0.13 meV per atom in nine of ten, but about one magnetic run in fifty ended in another state."}, "notes": ["A learned potential took the relaxation's first steps, and DFT finished it. No distortion of lower symmetry was looked for, except any that an order of spins or orbitals brings, so the crystal may be unstable against one.", "The values with spin–orbit coupling rest on a further run, with no atom moved. All the others leave it out.", "The hull is built from a list of measured and predicted phases of these elements, in the same method. Most of those were relaxed by a learned potential and then loosely by DFT, which in a few left the potential's cell as it was.", "In our tests the cohesive energies of 22 transition metals missed by 0.4 eV per atom on average, and a compound carries its elements' errors in proportion.", "The states at the Fermi level are averaged over about 0.1 eV.", "A label such as Ca1 counts that element's sites, in the structure's order.", "Our list of phases has no other structure of this formula, so none was compared."], "structure": {"cell": {"a": 4.22, "b": 10.468, "c": 12.795}, "sites": [["Ca", "2a", 0, 0, 0], ["Ca", "4i", 0, 0, 0.3391], ["Ni", "4h", 0, 0.2291, 0.5], ["Ni", "8l", 0, 0.2614, 0.1484], ["Sb", "8l", 0, 0.3593, 0.3299], ["As", "4g", 0, 0.3772, 0]], "relaxed_in": "r²SCAN", "before_relaxation": {"source": "a calculated one, made by putting other elements into a structure from the Materials Project or the Crystallography Open Database and relaxing it with the learned potential PET-OMat", "space_group": "Immm", "cell": {"a": 4.242, "b": 10.549, "c": 12.888}, "sites": [["Ca", "2a", 0, 0, 0], ["Ca", "4i", 0, 0, 0.3395], ["Ni", "4h", 0, 0.2303, 0.5], ["Ni", "8l", 0, 0.2618, 0.149], ["Sb", "8l", 0, 0.3598, 0.3303], ["As", "4g", 0, 0.378, 0]]}}, "values": {"formation_energy_eV_per_atom": -0.59, "energy_above_hull_meV_per_atom": 33, "cohesive_energy_eV_per_atom": 3.93, "band_gap_eV": 0.0, "states_at_fermi_level_per_eV_per_atom": 0.48, "unenhanced_sommerfeld_coefficient_mJ_per_K2_per_mol_of_atoms": 1.14, "density_g_per_cm3": 6.52, "volume_Å3_per_atom": 18.84, "magnetic_order": "none", "formation_energy_with_spin_orbit_eV_per_atom": -0.588, "band_gap_with_spin_orbit_eV": 0.0, "states_at_fermi_level_with_spin_orbit_per_eV_per_atom": 0.48, "dimensions_of_bonding": 3, "is_polar": false, "nearest_neighbours_Å": {"Ni–As": 2.25, "Ni–Sb": 2.48, "Ca–Ni": 3.16}, "neighbours": {"Ca1": "8 Ni (4 at 3.33 and 4 at 3.53 Å) and 8 Sb at 3.37 Å", "Ca2": "8 Ni (2 at 3.16, 4 at 3.27 and 2 at 3.67 Å), 4 As at 3.22 Å and 4 Sb at 3.36 Å [2 more Sb at 3.76 Å]", "Ni1": "2 As at 2.39 Å, 2 Sb at 2.57 Å, 4 Ni at 2.84 Å and 4 Ca (2 at 3.16 and 2 at 3.53 Å)", "Ni2": "1 As at 2.25 Å, 3 Sb (2 at 2.48 and 1 at 2.54 Å), 2 Ni at 2.84 Å and 4 Ca (2 at 3.27, 1 at 3.33 and 1 at 3.67 Å) [2 more Ni at 3.36 Å]", "Sb": "4 Ni (2 at 2.48, 1 at 2.54 and 1 at 2.57 Å), 1 Sb at 2.94 Å and 4 Ca (2 at 3.36 and 2 at 3.37 Å) [1 more Ca at 3.76 Å]", "As": "4 Ni (2 at 2.25 and 2 at 2.39 Å), 1 As at 2.57 Å and 4 Ca at 3.22 Å"}, "lowest_mixture_of_other_formulas": [{"formula": "Ca2Ni7As4", "space_group": "Pmn2_1", "share_of_atoms": 0.433, "formation_energy_eV_per_atom": -0.59, "structure_is_by_analogy": true}, {"formula": "NiSb", "space_group": "P6_3/mmc", "share_of_atoms": 0.333, "formation_energy_eV_per_atom": -0.255, "structure_is_from": "the Materials Project"}, {"formula": "Ca4Sb3", "space_group": "Pbam", "share_of_atoms": 0.233, "formation_energy_eV_per_atom": -1.208, "structure_is_by_analogy": true}], "energy_above_that_mixture_meV_per_atom": 33}, "notes_on_the_results": {"notes": ["Through its 4 As, Ca2 shares a face with 1 Ca, and edges with 4 Ca. That count leaves out Ni and Sb.", "The formation energy is relative to fcc Ca, ferromagnetic fcc Ni, rhombohedral Sb and black As (not its usual form).", "No lower state came from starting with parallel spins."]}, "run_times": {"relaxation_and_ground_state": ["The learned potential PET-OMat, first guess at the structure, which DFT may not use (15 atoms): 9 s on 4 vCPUs (AMD EPYC).", "r²SCAN single point, 3 runs (15 atoms): from 12 s (135 k-points, light settings) to 52 s (135 k-points, spin-polarised, light settings) on 4 vCPUs, summing to 84 s.", "r²SCAN single point, 2 runs (15 atoms): 14 s (135 k-points, spin-polarised, light settings) and 19 s (324 k-points) on 16 vCPUs (AMD EPYC).", "r²SCAN relaxation (15 atoms, 135 k-points, 5 steps): 38 s on 4 vCPUs (Intel Xeon 6975P-C).", "r²SCAN single point with band energies (15 atoms, 160 k-points, bands at 135 k-points): 44 s on 4 vCPUs (Intel Xeon 6975P-C).", "r²SCAN single point with density of states (15 atoms, 81 k-points, 648-point k-mesh for the density of states): 27 s on 4 vCPUs (Intel Xeon 6975P-C).", "r²SCAN+SOC single point with density of states (15 atoms, 81 k-points, 648-point k-mesh for the density of states): 74 s on 16 vCPUs (AMD EPYC).", "Together these used 42 vCPU-minutes."]}}